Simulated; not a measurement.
{"step": "Ti(CH3)(NH2)Cp2* → Ti(CH3)Cp2* + NH2*", "abbreviations": {"Cp": "cyclopentadienyl, C5H5"}, "face": "TiN(100)", "about": "Part of a network of reactions for the thermal atomic layer deposition of TiN on itself. The slab was cut from the crystal at rev-vdW-DF2's lattice (a = 4.230 Å), and is 6.4 Å thick, with its lowest 50% of atoms held and N and Ti outermost. In rev-vdW-DF2 it had the lowest surface energy of 6 endings with the film's own formula, of 6 low-index faces that aren't polar, each in its smallest cell. In rev-vdW-DF2's tests of this slab with Cl, CO and an adatom, a finer k-mesh than the energies' moved an energy of adsorption by up to 0.03 eV (1.4%), a wider cell (where the site was the same) by 0.010 eV (0.5%), and more held layers by 0.12 eV (6.2%), where the percentages are of those energies' mean size. Its low work function can bring the program's warning of density in the vacuum, but 7.5 Å more vacuum moved the energies of NH₃, NH₂ and Br by under 0.001 eV (0.1% of their binding). Vibrations are taken on a rigid slab, so by the reduced mass the stretch of a bond to one of its N, other than H's, can be a quarter or more too low.", "method": "Plane-wave PAW DFT in our DFT code. rev-vdW-DF2 made the structures and vibrations, from starts that learned potentials proposed, and r²SCAN+rVV10, optB88-vdW and RPBE are single points on those structures. optB88-vdW is close kin to rev-vdW-DF2, so their agreement shows little, and RPBE has no dispersion, so it binds large fragments too weakly. A star marks what is adsorbed. Each fragment is alone in its cell on a clean face, where a film that grows is crowded and rough. Energies are electronic, with no zero-point energy unless they say so. The slab is Ti60N60, with its lowest 60 atoms held, in a cell of 1.34 nm² by 27.5 Å, with a dipole correction. Its k-mesh is 2×2 shifted for structures and 2×2 shifted for energies, which are extrapolated from a Gaussian smearing of 0.2 eV. Each energy had a search for lower electronic states. rev-vdW-DF2's also tested for a magnet, and the other methods have spin only where it found one. Wavenumbers are with the slab held still, so by the reduced mass the stretch of a bond to one of its atoms is too low, by up to about half where that atom is much the lighter. Reactants and products are each at their lowest found, and apart, from runs that aren't among those timed here. Atoms count as bonded within 1.22 times the sum of their covalent radii plus 0.1 Å, and hollows of different stacking aren't told apart.", "search": "The learned potential PET-MAD began 18 scans and 40 guesses with the bonds half made, and refined the lowest, which it also tried at 24 other places. Another learned potential climbed from 32 copies of the lowest tops. DFT tried 2 of the lowest paths, and a lower one may exist. Moves between sites and conformers are taken to be faster than the step. One calculator jumped between all these structures, which is the likely cause of any warning on its trajectory's energy.", "known_errors": ["Against 15 barriers of small molecules on Ru, Rh, Ir and NiAl, derived from measurements (three are those of functionals that match molecular beams, one of them RPBE), the mean absolute error was 0.41 eV (46% of the mean size) in rev-vdW-DF2, 0.50 (55%) in r²SCAN+rVV10, 0.35 (39%) in optB88-vdW and 0.16 (18%) in RPBE. On average rev-vdW-DF2 put the 7 from the gas 0.56 eV (77%) too low, the 5 splittings on the surface 0.29 eV (31%) too low and the 3 recombinations 0.28 eV (22%) too high. In rev-vdW-DF2, 29 differences between them of over 0.2 eV (0.87 on average) were 58% off, and 86% had the right sign. So rev-vdW-DF2 missed our pass mark (0.2 eV and 25%, with differences under 50% off and 85% right in sign). RPBE met it. Trends between faces are barely tested. No measured case had a halogen, a precursor or a large ligand, or was on Mo or a silicide.", "In all 26 whole reactions that were checked against tabulated enthalpies (of metal halides, carbonyls and RuO₄), all four methods put the way from the gaseous precursor to the film too far uphill, by a mean 1.6 to 1.9 eV a molecule (47% to 57% of the mean size). Their spread doesn't show this error, and how it's shared among the steps is unknown.", "A random 162 steps were searched again on PET-MAD alone, about three times as hard and from another seed. In rev-vdW-DF2 its top was over 0.1 eV lower (about 14% of a typical barrier) in 24, and that much higher in 11. Only 10 of the lower ones were converged saddles that lead to the products, and those were at most 0.5 eV lower.", "As a test of the program alone, VASP made r²SCAN+rVV10 single points on the same structures for 1099 steps of smaller fragments without spin. Its barriers differed from our DFT code's by a mean 0.004 eV (0.6% of their mean size), and by at most 0.03."], "outcome": "The top is a saddle that was converged on DFT's forces, with a negative curvature along its mode. DFT relaxations from its two sides gave the structures before and after it. Those could stop at 0.05 eV/Å, so either may be a shelf and no true minimum.", "top_above_the_reactants_eV": {"r²SCAN+rVV10": 1.02, "optB88-vdW": 1.16, "RPBE": 0.83}, "reaction_energy_eV": {"rev-vdW-DF2": 0.02, "r²SCAN+rVV10": -0.11, "optB88-vdW": 0.0, "RPBE": 0.94, "range": "1.05 eV, 393% of their mean size (0.13 eV without RPBE)", "signs": "differ, but only by RPBE's"}, "rates": {"about": "By transition-state theory, at kT/h over the highest in free energy of the top and the two sides, with no tunnelling, diffusion or count of equivalent paths. Where two fragments meet, a constant is per site, and is to be multiplied by both coverages. The adsorbate's atoms vibrate harmonically on a rigid slab, with imaginary modes and those under 50 cm⁻¹ raised to that, which understates the entropy of what is loosely bound.", "°C": [200, 300, 400], "forward": {"rev-vdW-DF2_zero_point_change_to_the_top_eV": -0.1, "rev-vdW-DF2_prefactor_over_the_top_at_300_°C_per_s": "3.6e+13", "log10_rate_constant_per_s": {"rev-vdW-DF2": [1.9, 4.0, 5.5], "r²SCAN+rVV10": [3.6, 5.4, 6.7], "optB88-vdW": [2.1, 4.2, 5.7], "RPBE": [4.5, 6.1, 7.3], "range": [2.6, 2.1, 1.8], "range_without_RPBE": [1.7, 1.4, 1.2]}}, "backward": {"rev-vdW-DF2_zero_point_change_to_the_top_eV": 0.07, "rev-vdW-DF2_prefactor_over_the_top_at_300_°C_per_s": "5.6e+13", "log10_rate_constant_per_s": {"rev-vdW-DF2": [0.5, 2.8, 4.4], "r²SCAN+rVV10": [0.9, 3.1, 4.7], "optB88-vdW": [0.5, 2.8, 4.4], "RPBE": [13.0, 13.1, 13.1], "range": [12.5, 10.3, 8.7], "range_without_RPBE": [0.4, 0.3, 0.3]}}}, "in_rev-vdW-DF2": {"apart": {"Ti(CH3)(NH2)Cp2*": "N to 1 Ti", "Ti(CH3)Cp2*": "Ti to 1 N and 4 Ti; C to 1 Ti (×2); H to 1 Ti", "NH2*": "N to 1 Ti"}, "along_the_path": {"before": {"eV_against_the_top_on_the_structures_mesh": -1.21, "parting_Ti1–N26_Å": 2.11, "bonded": "N to 1 Ti"}, "top": {"eV_against_the_top_on_the_structures_mesh": 0.0, "parting_Ti1–N26_Å": 4.21, "bonded": "N to 1 Ti"}, "after": {"eV_against_the_top_on_the_structures_mesh": -0.1, "parting_Ti1–N26_Å": 4.74, "bonded": "N to 2 Ti"}}, "at_the_top": {"bonds_to_the_slab_Å": {"N26–Ti(s)": [2.08]}, "own_bonds_Å": {"Ti1–C2": 2.18, "Ti1–C6": 2.38, "Ti1–C8": 2.36, "C6–C8": 1.42, "Ti1–C10": 2.35, "C8–C10": 1.42, "Ti1–C12": 2.38, "C10–C12": 1.42, "Ti1–C14": 2.39, "C6–C14": 1.42, "C12–C14": 1.42, "Ti1–C16": 2.34, "Ti1–C18": 2.36, "C16–C18": 1.42, "Ti1–C20": 2.39, "C18–C20": 1.42, "Ti1–C22": 2.37, "C20–C22": 1.42, "Ti1–C24": 2.35, "C16–C24": 1.42, "C22–C24": 1.42}, "bader_charge_e": -0.66, "bader_charges_e": {"Ti1": 1.52, "C2": -0.49, "C6": -0.14, "C8": -0.16, "C10": -0.14, "C12": -0.15, "C14": -0.14, "C16": -0.14, "C18": -0.16, "C20": -0.12, "C22": -0.13, "C24": -0.16, "N26": -1.2}, "work_function_eV": {"clean": 3.18, "with_it": 2.92}, "d_band_centre_of_the_bonded_atoms_when_clean_eV": 0.79, "moment_of_the_cell_μB": 1.08, "largest_move_of_a_slab_atom_Å": 0.22, "wavenumbers_cm-1": "78i 29 42 47 55 58 61 71 85 156 162 177 188 241 254 272 295 332 337 408 415 422 453 467 566 594 594 598 600 611 693 750 757 769 775 788 797 826 830 832 833 854 867 873 880 954 997 1003 1012 1012 1051 1054 1055 1059 1123 1123 1247 1250 1340 1353 1358 1362 1367 1393 1418 1422 1430 1430 1470 2811 3000 3061 3096 3117 3124 3129 3130 3139 3140 3144 3149 3153 3350 3453", "structure_Å": "Ti1 0.00 0.00 4.48; C2 0.54 1.00 2.63; H3 0.41 2.09 2.60; H4 1.52 0.70 2.23; H5 -0.30 0.49 2.10; C6 0.83 -1.87 5.70; H7 0.94 -1.80 6.78; C8 1.80 -1.49 4.74; H9 2.80 -1.12 4.96; C10 1.24 -1.71 3.45; H11 1.76 -1.52 2.51; C12 -0.07 -2.21 3.62; H13 -0.76 -2.47 2.82; C14 -0.33 -2.31 5.01; H15 -1.26 -2.63 5.46; C16 -1.17 0.41 6.47; H17 -1.32 -0.40 7.18; C18 -0.08 1.31 6.44; H19 0.76 1.33 7.14; C20 -0.28 2.21 5.36; H21 0.40 3.00 5.05; C22 -1.48 1.84 4.71; H23 -1.88 2.30 3.80; C24 -2.04 0.72 5.38; H25 -2.97 0.22 5.13; N26 -3.34 -0.02 1.92; H27 -3.59 0.78 2.50; H28 -3.15 -0.82 2.52; Ti(s) -2.42 0.21 0.06"}}, "notes": ["Whatever has over nine atoms other than H is in a wider cell than the rest. Each energy is taken against its own cell's clean slab.", "In RPBE the top lies below the reactants or the products, so the barrier is only the rise to the higher of those."], "run_times": ["a search for a fragment's poses with the learned potential PET-MAD (148 atoms): 1,044 s on 16 vCPUs (Intel Xeon).", "a search for a step's saddles with the learned potential PET-MAD (148 atoms): 1,862 s on 16 vCPUs (AMD EPYC).", "rev-vdW-DF2 search for a saddle and its ends in our DFT code, with the learned potential PET-MAD choosing the steps, 2 runs (148 atoms): 1,234 to 26,727 s each on 16 vCPUs (AMD EPYC, Intel Xeon).", "rev-vdW-DF2 relaxation of a slab in our DFT code (120 atoms): 53 s on 16 vCPUs (AMD EPYC).", "rev-vdW-DF2 single point on a slab in our DFT code, with a search for lower electronic states, 3 runs (120 to 148 atoms): 42 to 694 s each on 16 vCPUs (AMD EPYC).", "r²SCAN+rVV10 single point on a slab in our DFT code, with a search for lower electronic states, 2 runs (120 to 148 atoms): 413 to 945 s each on 16 vCPUs (Intel Xeon).", "optB88-vdW single point on a slab in our DFT code, with a search for lower electronic states, 2 runs (120 to 148 atoms): 58 to 358 s each on 16 vCPUs (AMD EPYC).", "RPBE single point on a slab in our DFT code, with a search for lower electronic states, 2 runs (120 to 148 atoms): 42 to 621 s each on 16 vCPUs (AMD EPYC, Intel Xeon).", "searches for saddles and their ends with a learned potential, and not DFT (148 atoms): 23 s on one shared H100.", "rev-vdW-DF2 force constants of an adsorbate by finite differences in our DFT code, 5 runs (148 atoms): 1,486 to 2,990 s each on 16 vCPUs (AMD EPYC)."]}